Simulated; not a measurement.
{"formula": "Ca3Ga2Ge4O14", "space_group": "C2", "property": "Seebeck coefficient against doping and temperature", "of": {"carriers": "holes"}, "method": {"name": "Boltzmann equation at a constant relaxation time, on HSE06's bands with spin–orbit coupling, as our own script fitted them to its levels and r²SCAN's", "program": "The DFT code and BoltzTraP2 26.3.1", "known_error": "In our only tests with gaps over 1 eV in r²SCAN, on three oxides and TiCoSb, whose gaps reach 2.2 eV, it fell short of all 14 measured coefficients, typically by a third."}, "notes": ["BoltzTraP2 interpolated the bands from 159 k-points that symmetry leaves distinct, and misses further points near the edges by about 1 meV.", "Each mass is that of one parabolic band with as many holes and the same conductivity or Seebeck coefficient.", "The values without an axis are for grains of all orientations side by side. In so low a symmetry the axes are the conductivity's principal ones, which are found anew at each doping and temperature.", "While one sign of carrier conducts, the coefficient depends on how the relaxation time changes with energy, and not on its length. The second set of values has scattering in proportion to the density of states, which in doped crystals missed measurements by more, nearly always falling short, and sometimes had the wrong sign.", "Doping only moves the Fermi level in the static crystal's bands, which is crude at 10²¹ per cm³. Phonon drag and polarons are left out, and whether the crystal can be so doped or so heated isn't calculated.", "The remaining notes are on the crystal's structure and ground state.", "The gap in r²SCAN is typically 20 to 30% too narrow, by our tests."], "caution": "Some of these results are doubtful; see the notes after them.", "values": {"net_doping_per_cm3": [1e+18, 1e+19, 1e+20, 1e+21], "seebeck_coefficient_microvolt_per_K": {"300 K": [746, 548, 349, 144], "600 K": [773, 575, 376, 171], "900 K": [802, 604, 405, 205]}, "seebeck_coefficient_with_scattering_by_density_of_states_microvolt_per_K": {"300 K": [728, 530, 332, 136], "600 K": [774, 575, 377, 175], "900 K": [803, 605, 406, 207]}, "seebeck_coefficient_by_axis_microvolt_per_K": {"best conducting": {"300 K": [740, 541, 342, 136], "600 K": [766, 567, 368, 163], "900 K": [796, 598, 399, 199]}, "second": {"300 K": [761, 562, 364, 161], "600 K": [781, 583, 384, 178], "900 K": [802, 604, 405, 203]}, "third": {"300 K": [744, 545, 346, 144], "600 K": [782, 583, 384, 183], "900 K": [820, 622, 423, 226]}}, "conductivity_over_relaxation_time_1e18_per_ohm_m_s": {"300 K": [0.0034, 0.033, 0.33, 2.9], "600 K": [0.002, 0.02, 0.2, 1.7], "900 K": [0.0014, 0.014, 0.14, 1.2]}, "conductivity_over_relaxation_time_by_axis_1e18_per_ohm_m_s": {"best conducting": {"300 K": [0.0056, 0.056, 0.55, 4.7], "600 K": [0.0031, 0.031, 0.31, 2.7], "900 K": [0.0021, 0.021, 0.21, 1.9]}, "second": {"300 K": [0.0028, 0.028, 0.27, 2.5], "600 K": [0.0018, 0.018, 0.18, 1.6], "900 K": [0.0013, 0.013, 0.13, 1.2]}, "third": {"300 K": [0.0017, 0.017, 0.17, 1.4], "600 K": [0.001, 0.01, 0.1, 0.91], "900 K": [0.00077, 0.0077, 0.076, 0.7]}}, "fermi_level_below_the_valence_band_top_eV": {"300 K": [-0.18, -0.12, -0.06, 0.01], "600 K": [-0.4, -0.28, -0.16, -0.04], "900 K": [-0.64, -0.46, -0.28, -0.09]}, "conductivity_mass_in_electron_masses": {"300 K": [8.4, 8.4, 8.5, 9.8], "600 K": [14, 14, 14, 16], "900 K": [20, 20, 20, 23]}, "seebeck_mass_in_electron_masses": {"300 K": [7.1, 7.1, 7.0, 5.8], "600 K": [4.4, 4.4, 4.3, 3.7], "900 K": [3.6, 3.6, 3.6, 3.3]}, "highest_power_factor_over_relaxation_time_1e10_W_per_m_K2_s": {"300 K": 6.8, "600 K": 5.3, "900 K": 5.2}, "doping_at_that_power_factor_per_cm3": {"300 K": 6e+20, "600 K": 7e+20, "900 K": 1e+21}, "seebeck_coefficient_at_that_power_factor_microvolt_per_K": {"300 K": 194, "600 K": 203, "900 K": 205}, "gap_of_these_bands_eV": 5.08}, "structure": {"cell": {"a": 13.868, "b": 8.166, "c": 4.97, "beta": 91.39}, "sites": [["Ca", "2a", 0, 0, 0], ["Ca", "4c", 0.2137, 0.3821, 0.9998], ["Ga", "4c", 0.1141, 0.7143, 0.4829], ["Ge", "2a", 0, 0.5912, 0], ["Ge", "2b", 0, 0.345, 0.5], ["Ge", "4c", 0.1688, 0.0919, 0.4663], ["O", "4c", 0.0351, 0.7608, 0.7634], ["O", "4c", 0.0681, 0.4384, 0.7556], ["O", "4c", 0.0713, 0.2045, 0.3127], ["O", "4c", 0.1095, 0.5579, 0.2168], ["O", "4c", 0.1539, 0.9033, 0.2997], ["O", "4c", 0.1651, 0.089, 0.8101], ["O", "4c", 0.2308, 0.6812, 0.6817]], "relaxed_in": "r²SCAN", "starting_structure": "a calculated one from the Materials Project"}, "ground_state": {"method": "r²SCAN", "program": "dft", "energy_above_hull_meV_per_atom": 31, "magnetic_order": "none"}, "notes_on_the_results": {"notes": ["The holes are so heavy that they may hop rather than move in bands, which the calculation assumes.", "The bands are r²SCAN's, corrected by a fit to HSE06's own levels at 36 k-points. Near the edges the fit misses a point that is left out of it by about 2 meV, on average.", "The bands have a gap of 5.08 eV, against a gap of 3.95 eV in r²SCAN with spin–orbit coupling.", "Within 0.3 eV of their top, the valence bands have maxima at the zone-boundary point k = (0, 0, 0.5) (one valley), at Γ (one valley), at the zone-boundary point k = (0, 0, 0.5) (one valley, 0.17 eV lower), at a point near k = (0.23, 0, −0.11) (2 valleys, 0.20 eV lower) and further off at other points. Here k is in the reciprocal axes of the conventional cell. Valleys with a barrier of under 15 meV between them count as one.", "The highest power factor is sought among the dopings of 10¹⁷ to 10²¹ per cm³ that give the coefficient the carriers' own sign, and leave the Fermi level within 0.5 eV of the gap. At 900 K it is still rising at one of those limits."]}, "run_times": {"this_property": ["r²SCAN+SOC single point with band energies, 6 runs (23 atoms, 36 k-points): from 32 s (bands at 6 k-points) to 89 s (bands at 46 k-points) on 16 vCPUs (Intel Xeon), summing to 6.0 min.", "Gaussian-process model of a hybrid's correction to the bands, 3 runs: 2 to 3 s each on 4 vCPUs (Intel Xeon), summing to 8 s.", "HSE06+SOC single point with band energies, 3 runs (23 atoms, 12 k-points, light settings): from 2.4 min (bands at 9 k-points) to 3.3 min (bands at 12 k-points) on 32 vCPUs (Intel Xeon), summing to 8.3 min.", "BoltzTraP2, band interpolation and Boltzmann transport (23 atoms, 30 bands, 159 irreducible k-points): 11 s on 4 vCPUs (Intel Xeon).", "BoltzTraP2, band interpolation and search for valleys (23 atoms, 30 bands, 159 irreducible k-points): 5 s on 4 vCPUs (Intel Xeon).", "Together these used 6.1 vCPU-hours."]}}